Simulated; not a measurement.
{"formula": "NaNd(SO4)2", "space_group": "P-1", "property": "vacancy", "of": {"defect": "S vacancy", "site": ["S", "2i", 0.1323, 0.3177, 0.7856], "charge": 0}, "method": {"name": "r²SCAN supercell, relaxed in a fixed cell", "program": "our DFT code", "known_error": "In 25 pure metals the vacancy's energy was 0.3 eV from the measured one on average and up to 1.1 eV off, and five vacancies other than O's in compounds with a gap were 0.2 to 1.1 eV too low; no alloy or metallic compound was checked, and of magnetic compounds only two oxides, whose O vacancies were 0.3 and 0.9 eV too high."}, "notes": ["It is in a supercell of 96 atoms that repeats every 10.6 Å.", "The 4f electrons of Nd are held in the core, so a vacancy's electrons or holes can't change their number here. If they do in the real crystal, the vacancy takes less energy.", "In the compound the chemical potential of S is at most its element's, and wherever it is lower, the vacancy costs less by as much.", "Only the neutral defect was calculated, though in a crystal with a gap a charged one may cost less.", "An element's sites are numbered in the order in which the structure lists them.", "The remaining notes are on the crystal's structure and ground state.", "Nd is calculated as trivalent, with its 4f electrons held in the core, so their moment and levels are left out. Its PAW file is pslibrary's, regenerated with an added f projector that was set by agreement with VASP.", "The gap in r²SCAN is usually too narrow, but the 4f levels that are left out, above all Pr's and Tb's, can really lie inside a wide gap, and make the real one narrower still."], "caution": "Some of these results are doubtful; see the notes after them.", "values": {"formation_energy_with_its_atom_put_in_its_element_eV": 9.04, "the_same_with_no_atom_moved_eV": 14.93, "element_as": "orthorhombic S₈ (space group Fddd)", "change_of_net_moment_without_4f_moments_muB": 0.0}, "structure": {"cell": {"a": 6.313, "b": 6.952, "c": 7.123, "alpha": 99.05, "beta": 96.35, "gamma": 90.7}, "sites": [["Na", "2i", 0.0595, 0.193, 0.2876], ["Nd", "2i", 0.3618, 0.6947, 0.2048], ["S", "2i", 0.1323, 0.3177, 0.7856], ["S", "2i", 0.4361, 0.7873, 0.7144], ["O", "2i", 0.0023, 0.1608, 0.8406], ["O", "2i", 0.0175, 0.5268, 0.2494], ["O", "2i", 0.247, 0.2458, 0.621], ["O", "2i", 0.2856, 0.7927, 0.5404], ["O", "2i", 0.3026, 0.393, 0.9445], ["O", "2i", 0.3115, 0.794, 0.879], ["O", "2i", 0.4108, 0.0446, 0.2535], ["O", "2i", 0.4399, 0.391, 0.3126]], "relaxed_in": "r²SCAN", "starting_structure": "a measured one from the Crystallography Open Database"}, "ground_state": {"method": "r²SCAN", "program": "our DFT code", "energy_above_hull_meV_per_atom": 0, "magnetic_order_without_4f_moments": "none"}, "notes_on_the_results": {"notes": ["Those differ slightly, which adds to the error of any difference between the runs, and can by itself fail a check.", "Of the sites that DFT relaxed, the cheapest is S1.", "Relaxing moves the nearest atoms: 4 O by between 0.41 Å inwards and 0.23 Å outwards. That counts only the distance from the site, and the whole move is up to 2.42 Å. The distances that shorten by 0.4 Å or more, to under 3.6 Å, are 2 O–O from 2.36 to 1.32 Å, 1 Na–O from 4.54 to 2.42 Å, 1 Na–O from 4.60 to 3.18 Å, 1 O–S from 3.87 to 3.14 Å, 1 O–O from 4.05 to 2.56 Å, 1 O–O from 3.13 to 2.71 Å and 8 more, which may include new bonds.", "Some of its spins oppose each other, with up to 0.3 μB on one atom. The crystal's gap in r²SCAN is 6.31 eV, and the vacancy leaves 2.0 electrons in it, about 0.4 eV above the valence band, and 4.0 electrons in it, about 1.1 eV above the valence band (from 0.8 to 1.5 eV in this cell), and 2.0 empty states in it, about 3.0 eV above the valence band. Further empty levels lie down to about 0.3 eV under the conduction band.", "A learned potential (PET-OMat) gave DFT its first guesses. It also pushed the atoms around this vacancy to look for other minima, and the lowest that it reached in that way led DFT to a higher form. DFT also started from the undistorted crystal, and that gave the form that counts. 20 further starting structures for DFT had a new bond or two between the vacancy's anions, or one anion moved into the empty site. Those gave no clearly lower form. Also relaxed: S1 from a starting structure with bonded anions, 0.10 eV higher (its largest move is O's 2.47 Å, its shortest new contact is O–O at 1.33 Å and its highest filled level lies about 1.6 eV above the valence band); S1 from a pushed guess, 0.41 eV higher (its largest move is O's 1.89 Å, its shortest new contact is O–O at 1.32 Å and its highest filled level lies about 2.1 eV above the valence band); S1 from a starting structure with bonded anions, 0.46 eV higher (its largest move is O's 1.41 Å, its shortest new contact is O–O at 1.30 Å and its highest filled level lies about 2.0 eV above the valence band); S2 from the undistorted crystal, 0.70 eV higher; S2 from a starting structure with bonded anions, 0.79 eV higher; S2 from a pushed guess, 0.81 eV higher; S1 from a starting structure with an anion in the empty site, 0.89 eV higher; S1 from a starting structure with an anion in the empty site, 0.91 eV higher; S2 from a starting structure with bonded anions, 0.96 eV higher; S1 from a starting structure with an anion in the empty site, 1.09 eV higher; S1 from a starting structure with an anion in the empty site, 1.16 eV higher; S2 from a starting structure with an anion in the empty site, 1.45 eV higher; and 3 more."]}, "run_times": {"this_property": ["The learned potential PET-OMat, relaxations of a supercell with a vacancy (95 atoms, 2 defect positions): 5.1 min on 16 vCPUs (AMD EPYC).", "Our DFT code, r²SCAN relaxation in a fixed cell, 26 runs (8 k-points): from 37 s (96 atoms, 5 steps) to 5.0 min (95 atoms, spin-polarised, 13 steps) on 16 vCPUs (Intel Xeon), summing to 66 min.", "Our DFT code, r²SCAN single point, 53 runs: from 12 s (24 atoms, 72 k-points) to 7.6 min (95 atoms, 8 k-points, spin-polarised) on 16 vCPUs, summing to 85 min.", "Our DFT code, r²SCAN single point (24 atoms, 32 k-points): 16 s on 4 vCPUs (Intel Xeon).", "Our DFT code, r²SCAN single point (95 atoms, 8 k-points, spin-polarised): 5.5 min on 16 vCPUs (Intel Xeon).", "Together these used 43 vCPU-hours.", "Its runs, timed or not, include those on the perfect crystal, but not any shared ones behind its element's energy."]}}